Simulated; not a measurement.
{"formula": "HfF4", "space_group": "P2_1/c", "property": "band gap under pressure", "method": {"name": "r²SCAN, from cells of slightly less and more volume with the shape and atoms relaxed, at 0 K", "program": "dft", "known_error": "In our tests of r²SCAN on nine mostly stiff crystals without moments, the gap's dE/d ln V was on average 1.0 eV from the measured one and its dE/dP 7 meV per GPa, though a soft crystal's error per GPa can be many times that."}, "notes": ["The slopes leave out spin–orbit coupling, which can change them.", "The remaining notes are on the crystal's structure and ground state.", "The gap of a halide in r²SCAN is typically 25 to 35% too narrow, by our tests."], "caution": "Some of these results are doubtful; see the notes after them.", "values": {"gap_slope_with_pressure_meV_per_GPa": null, "gap_slope_with_log_volume_eV": null, "least_direct_gap_slope_with_log_volume_eV": null, "hydrostatic_bulk_modulus_GPa": 105}, "structure": {"cell": {"a": 5.556, "b": 5.564, "c": 7.927, "beta": 105.87}, "sites": [["Hf", "4e", 0.2117, 0.1664, 0.1704], ["F", "4e", 0.0056, 0.0396, 0.7086], ["F", "4e", 0.1415, 0.6578, 0.5212], ["F", "4e", 0.313, 0.2397, 0.452], ["F", "4e", 0.4823, 0.0432, 0.7348]], "relaxed_in": "r²SCAN", "starting_structure": "a guess, made by putting other elements into another crystal's structure, and relaxing or resizing it with learned potentials"}, "ground_state": {"method": "r²SCAN", "program": "dft", "energy_above_hull_meV_per_atom": 0, "band_gap_eV": 7.12, "band_gap_with_spin_orbit_eV": 7.07, "magnetic_order": "none"}, "notes_on_the_results": {"notes": ["With 2% less and more volume (steps of 0.02 in ln V), and the shape and atoms relaxed, the pressure changes by +2.08 and −2.12 GPa, which is a bulk modulus of 105 GPa. Each 1% of volume changes a by 0.35%, b by 0.25% and c by 0.23%, and the angles too.", "The r²SCAN gap changes by +25 meV when squeezed and by −54 meV when stretched. Those make no single slope. The squeezed side alone gives a dE/d ln V of −1.27 eV and the stretched side −2.71, and neither counts as a result.", "The least direct gap changes by +12 meV when squeezed and by −52 meV when stretched. Those make no single slope. The squeezed side alone gives a dE/d ln V of −0.58 eV and the stretched side −2.62, and neither counts as a result."]}, "run_times": {"this_property": ["r²SCAN relaxation in a fixed cell, 9 runs (20 atoms, 180 k-points): from 12 s (1 step) to 42 s (5 steps) on 16 vCPUs (Intel Xeon), summing to 4.5 min.", "r²SCAN single point with band energies, 3 runs (20 atoms, 40 k-points, bands at 69 k-points): 10 to 15 s each on 16 vCPUs (Intel Xeon), summing to 38 s.", "Together these used 82 vCPU-minutes."]}}